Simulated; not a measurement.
{"formula": "KFeCl4", "space_group": "Pnna", "property": "band gap and magnetic moments under pressure", "method": {"name": "r²SCAN+U+rVV10 (U = 2.5 eV on Fe), from cells of slightly less and more volume with the shape and atoms relaxed, at 0 K", "program": "dft", "known_error": "In our tests of r²SCAN on nine mostly stiff crystals without moments, the gap's dE/d ln V was on average 1.0 eV from the measured one and its dE/dP 7 meV per GPa, though a soft crystal's error per GPa can be many times that, and those tests say nothing of a magnet's slopes."}, "notes": ["The remaining notes are on the crystal's structure and ground state.", "In our tests on five chlorides and bromides, the gap in r²SCAN with a U was up to 1.5 eV too narrow.", "r²SCAN+U+rVV10 can choose the wrong magnetic order, or give one to a crystal that really has none."], "caution": "Some of these results are doubtful; see the notes after them.", "structure": {"cell": {"a": 7.296, "b": 9.642, "c": 9.531}, "sites": [["K", "4d", 0.1787, 0.25, 0.25], ["Fe", "4c", 0.25, 0, 0.6838], ["Cl", "8e", 0.0086, 0.0455, 0.8165], ["Cl", "8e", 0.1674, 0.679, 0.9468]], "relaxed_in": "r²SCAN+U+rVV10 (U = 2.5 eV on Fe)", "starting_structure": "a calculated one from the Materials Cloud three-dimensional crystals database, as copied in the data set Massive Atomic Diversity"}, "values": {"gap_slope_with_pressure_meV_per_GPa": -69.7, "gap_slope_with_log_volume_eV": 0.98, "least_direct_gap_slope_with_log_volume_eV": 0.95, "log_moment_slope_with_log_volume": 0.03, "hydrostatic_bulk_modulus_GPa": 14.1}, "ground_state": {"method": "r²SCAN+U+rVV10", "program": "dft", "energy_above_hull_meV_per_atom": 0, "band_gap_eV": 2.87, "magnetic_order": "antiferromagnetic"}, "notes_on_the_results": {"notes": ["With 2% less and more volume (steps of 0.02 in ln V), and the shape and atoms relaxed, in the same magnetic order, the pressure changes by +0.30 and −0.26 GPa, which is a bulk modulus of 14.1 GPa. Each 1% of volume changes a by 0.15%, b by 0.49% and c by 0.36%.", "The r²SCAN+U+rVV10 gap changes by −20 meV when squeezed and by +20 meV when stretched, so dE/d ln V is 0.98 eV and dE/dP is −69.7 meV per GPa.", "The least direct gap changes by −20 meV when squeezed and by +18 meV when stretched, so its dE/d ln V is 0.95 eV and its dE/dP is −67.2 meV per GPa.", "The integral of the spin density's size, which is 0.84 μB per atom, changes by −0.06% when squeezed and by +0.06% when stretched, so d ln m/d ln V is 0.03.", "A slope of under 1 eV in the volume is within the method's error, so even its sign is unsure.", "The remaining notes are on the crystal's structure and ground state.", "The crystal's relaxation began in space group P2_1/c with 24 atoms in the primitive cell, and ended within 0.03 Å of the higher symmetry of space group Pnna."]}, "run_times": {"this_property": ["r²SCAN+U+rVV10 relaxation in a fixed cell, 7 runs (24 atoms, 54 k-points, spin-polarised): from 42 s (1 step) to 97 s (5 steps) on 16 vCPUs (AMD EPYC), summing to 8.2 min.", "r²SCAN+U+rVV10 single point with band energies, 3 runs (24 atoms, 54 k-points, spin-polarised): from 74 s to 79 s (both of those: bands at 57 k-points) on 16 vCPUs (AMD EPYC), summing to 3.9 min.", "Together these used 3.2 vCPU-hours."]}}